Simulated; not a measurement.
{"formula": "CuSeS", "space_group": "Pmn2_1", "property": "relaxed structure and formation energy", "method": {"name": "r²SCAN", "program": "dft", "known_error": "On compounds other than oxides and halides in our tests, it missed measured formation enthalpies by 0.06 eV per atom and volumes by 1.6% on average. Its competing phases and elements may have used any of our builds. Put on one zero, their energies agreed within 0.13 meV per atom in nine of ten, but about one magnetic run in fifty ended in another state."}, "notes": ["A learned potential took the relaxation's first steps, and DFT finished it. No distortion of lower symmetry was looked for, except any that an order of spins or orbitals brings, so the crystal may be unstable against one.", "The hull is built from a list of measured and predicted phases of these elements, in the same method. Most of those were relaxed by a learned potential and then loosely by DFT, which in a few left the potential's cell as it was.", "In our tests the cohesive energies of 22 transition metals missed by 0.4 eV per atom on average, and a compound carries its elements' errors in proportion.", "The states at the Fermi level are averaged over about 0.1 eV.", "The formation energy is relative to fcc Cu, trigonal Se and orthorhombic S₈."], "structure": {"cell": {"a": 3.677, "b": 4.883, "c": 5.995}, "sites": [["Cu", "2a", 0, 0.224, 0], ["Se", "2a", 0, 0.4299, 0.389], ["S", "2a", 0, 0.0714, 0.6085]], "relaxed_in": "r²SCAN", "before_relaxation": {"source": "a calculated one from the Open Quantum Materials Database", "space_group": "Pmn2_1", "cell": {"a": 3.69, "b": 4.887, "c": 6.027}, "sites": [["Cu", "2a", 0, 0.2237, 0], ["Se", "2a", 0, 0.4331, 0.3888], ["S", "2a", 0, 0.0707, 0.6094]]}}, "values": {"formation_energy_eV_per_atom": -0.145, "energy_above_hull_meV_per_atom": 50, "cohesive_energy_eV_per_atom": 3.27, "band_gap_eV": 0.0, "states_at_fermi_level_per_eV_per_atom": 0.45, "unenhanced_sommerfeld_coefficient_mJ_per_K2_per_mol_of_atoms": 1.05, "density_g_per_cm3": 5.39, "volume_Å3_per_atom": 17.94, "magnetic_order": "none", "dimensions_of_bonding": 3, "is_polar": true, "nearest_neighbours_Å": {"Se–S": 2.19, "Cu–S": 2.43}, "neighbours": {"Cu": "3 S (2 at 2.43 and 1 at 2.46 Å) and 3 Se (1 at 2.54 and 2 at 2.58 Å) [CuS₃Se₃ octahedron, angles 85 to 99°]", "Se": "1 S at 2.19 Å and 3 Cu (1 at 2.54 and 2 at 2.58 Å)", "S": "1 Se at 2.19 Å and 3 Cu (2 at 2.43 and 1 at 2.46 Å)"}, "shortest_distances_of_other_pairs_Å": {"Cu–Cu": 3.68}, "lowest_mixture_of_other_formulas": [{"formula": "CuS", "space_group": "R-3m", "share_of_atoms": 0.667, "formation_energy_eV_per_atom": -0.293, "structure_is_from": "our own calculations"}, {"formula": "Se", "share_of_atoms": 0.333}], "energy_above_that_mixture_meV_per_atom": 50}, "measured": ["Measured on CuSSe (phase not stated): band gap 0 eV (a metal, no gap)."], "notes_on_the_results": {"notes": ["Through its 3 S, Cu shares corners with 6 Cu (Cu–S–Cu 99 to 116°). That count leaves out Se.", "The CuS in the mixture lies 8 meV per atom below a measured form, which is in space group P6_3/mmc (COD 9009723).", "Another structure of this formula, one from the Materials Project in space group P2_13, lies 8 meV per atom above the crystal.", "No lower state came from starting with parallel or opposed spins."]}, "run_times": {"relaxation_and_ground_state": ["The learned potential PET-MAD, first guess at the structure, which DFT may not use (6 atoms): 11 s on 4 vCPUs (AMD EPYC).", "r²SCAN single point, 11 runs: from 10 s (6 atoms, 280 k-points, light settings) to 27 s (12 atoms, 150 k-points, spin-polarised, light settings) on 4 vCPUs (Intel Xeon), summing to 3.3 min.", "r²SCAN single point, 2 runs (12 atoms, 144 k-points, spin-polarised, light settings): 10 s each on 16 vCPUs (AMD EPYC).", "r²SCAN relaxation (6 atoms, 360 k-points, 6 steps): 27 s on 4 vCPUs (Intel Xeon).", "r²SCAN single point with band energies (6 atoms, 400 k-points, bands at 345 k-points): 10 s on 16 vCPUs (AMD EPYC).", "Together these used 24 vCPU-minutes."]}}